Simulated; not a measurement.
{"formula": "C2H4Cl2Pt", "space_group": "P-1", "property": "dielectric response", "method": {"name": "r²SCAN perturbation theory for the field, and r²SCAN+rVV10 finite displacements for the vibrations, at 0 K", "program": "dft", "known_error": "In our tests against measurements, in r²SCAN, electronic permittivities under 5, in transition metals' compounds, were typically 10% off (4 crystals), and static ones under 20 were 4% off (85, mostly measured at room temperature), but no tested crystal was molecular or hydrogen-bonded."}, "notes": ["Harmonic stretches of bonds to H lie several per cent above the real ones.", "Any group that turns in the real crystal, and would add to the static permittivity, is held here in one orientation.", "The indices and the reflectance, at normal incidence, hold well below the gap and above the vibrations, and the polarisability is by Clausius and Mossotti's relation. A single permittivity is a mean over directions, and the single index and the reflectance follow from the mean electronic permittivity. The principal indices are listed lowest first, and the birefringence is their spread.", "Tensors have x along a and y in the plane of a and b, and a Born tensor is that of the atom at its site's listed position, with a row for each direction of the field. An element's sites are numbered in the structure's order.", "The listed frequencies are harmonic, at Γ and transverse, with each degenerate set given once. Stability away from Γ wasn't calculated.", "The values leave out spin–orbit coupling.", "The remaining notes are on the crystal's structure and ground state.", "In a crystal of molecules, the gap in r²SCAN+rVV10 was typically 35 to 45% narrower than by G₀W₀ in our tests.", "With spin–orbit coupling a gap in r²SCAN+rVV10 is usually too narrow, so it needn't be nearer the real one than the gap without."], "caution": "Some of these results are doubtful; see the notes after them.", "structure": {"cell": {"a": 6.543, "b": 10.032, "c": 11.933, "alpha": 87.57, "beta": 74.97, "gamma": 72.42}, "sites": [["Pt", "2i", 0.0029, 0.1726, 0.4887], ["Pt", "2i", 0.2607, 0.0486, 0.1592], ["Pt", "2i", 0.3213, 0.6981, 0.1895], ["C", "2i", -0.0138, 0.2326, 0.188], ["C", "2i", 0.0552, 0.1925, 0.0698], ["C", "2i", 0.1946, 0.2821, 0.5414], ["C", "2i", 0.2577, 0.265, 0.4201], ["C", "2i", 0.3949, 0.4751, 0.8763], ["C", "2i", 0.4501, 0.4721, 0.7546], ["H", "2i", 0.0328, 0.8633, 0.9665], ["H", "2i", 0.0339, 0.316, 0.2188], ["H", "2i", 0.0841, 0.3808, 0.583], ["H", "2i", 0.1564, 0.7913, 0.7557], ["H", "2i", 0.1573, 0.2439, 0.0083], ["H", "2i", 0.1953, 0.3508, 0.3674], ["H", "2i", 0.2619, 0.4359, 0.9251], ["H", "2i", 0.2928, 0.2137, 0.5937], ["H", "2i", 0.3618, 0.4303, 0.7067], ["H", "2i", 0.4056, 0.1837, 0.3757], ["H", "2i", 0.4407, 0.5473, 0.9229], ["H", "2i", 0.4604, 0.4595, 0.2929], ["Cl", "2i", 0.0256, 0.9085, 0.1999], ["Cl", "2i", 0.0994, 0.5664, 0.1761], ["Cl", "2i", 0.2537, 0.9543, 0.5038], ["Cl", "2i", 0.2585, 0.6236, 0.5245], ["Cl", "2i", 0.47, 0.1531, 0.7988], ["Cl", "2i", 0.4911, 0.8272, 0.8823]], "relaxed_in": "r²SCAN+rVV10", "starting_structure": "a measured one from the Crystallography Open Database"}, "values": {"static_permittivity": 3.83, "electronic_permittivity": 3.41, "ionic_permittivity": 0.42, "refractive_index": 1.85, "principal_refractive_indices": [1.685, 1.858, 1.983], "birefringence": 0.298, "reflectance_below_the_gap": 0.088, "electronic_polarisability_Å3_per_formula_unit": 12.8, "static_permittivity_tensor": [[3.77, 0.2, -0.06], [0.2, 4.48, -0.16], [-0.06, -0.16, 3.23]], "electronic_permittivity_tensor": [[3.46, 0.08, -0.06], [0.08, 3.91, -0.11], [-0.06, -0.11, 2.85]], "born_charges_e": [{"site": "Pt1", "mean": 0.67, "tensor": [[0.26, -0.32, -0.01], [-0.11, 1.6, -0.1], [0.01, -0.11, 0.14]]}, {"site": "Pt2", "mean": 0.63, "tensor": [[0.75, 0.67, -0.34], [0.57, 0.96, -0.35], [-0.27, -0.2, 0.18]]}, {"site": "Pt3", "mean": 0.64, "tensor": [[0.81, 0.75, -0.03], [0.75, 1.01, 0.08], [-0.02, -0.05, 0.11]]}, {"site": "C1", "mean": 0.18, "tensor": [[0.21, -0.13, 0.1], [-0.12, 0.35, -0.08], [-0.22, 0.19, -0.02]]}, {"site": "C2", "mean": 0.18, "tensor": [[0.27, -0.05, -0.02], [0.01, 0.21, 0.06], [0.19, -0.32, 0.07]]}, {"site": "C3", "mean": 0.19, "tensor": [[0.37, 0.05, -0.01], [0.05, 0.25, -0.04], [0.3, 0.11, -0.04]]}, {"site": "C4", "mean": 0.19, "tensor": [[0.3, 0.13, 0.01], [-0.04, 0.27, -0.04], [-0.28, -0.18, 0.01]]}, {"site": "C5", "mean": 0.19, "tensor": [[0.22, -0.08, 0.06], [-0.01, 0.38, -0.11], [-0.19, 0.31, -0.02]]}, {"site": "C6", "mean": 0.24, "tensor": [[0.25, -0.1, -0.02], [-0.12, 0.36, 0.06], [0.2, -0.28, 0.1]]}, {"site": "H1", "mean": 0.08, "tensor": [[0.13, -0.05, 0], [-0.01, -0.01, -0.04], [-0.05, 0.06, 0.14]]}, {"site": "H2", "mean": 0.11, "tensor": [[0.04, 0.07, -0.04], [0.03, 0.16, -0.07], [-0.01, -0.09, 0.13]]}, {"site": "H3", "mean": 0.1, "tensor": [[0.03, 0.06, -0.07], [0.06, 0.11, -0.06], [-0.04, -0.07, 0.17]]}, {"site": "H4", "mean": 0.07, "tensor": [[0.08, -0.03, 0.11], [0, 0.03, 0], [0.13, 0, 0.1]]}, {"site": "H5", "mean": 0.08, "tensor": [[0.06, -0.04, -0.04], [-0.03, 0.07, 0.05], [0, 0.08, 0.11]]}, {"site": "H6", "mean": 0.07, "tensor": [[0.02, 0.04, 0.02], [0.07, 0.1, 0.04], [0.01, 0.08, 0.1]]}, {"site": "H7", "mean": 0.08, "tensor": [[0.09, -0.03, 0.11], [0, 0.04, 0.04], [0.11, -0.04, 0.11]]}, {"site": "H8", "mean": 0.08, "tensor": [[0.15, -0.03, -0.05], [-0.02, -0.02, 0.03], [-0.08, 0.03, 0.12]]}, {"site": "H9", "mean": 0.09, "tensor": [[0.11, -0.05, -0.05], [-0.01, 0.06, -0.05], [-0.08, -0.01, 0.11]]}, {"site": "H10", "mean": 0.07, "tensor": [[0.11, -0.01, 0.11], [0.01, -0.02, 0], [0.11, -0.02, 0.14]]}, {"site": "H11", "mean": 0.07, "tensor": [[0.01, 0.03, 0], [-0.02, 0.09, -0.01], [-0.01, -0.09, 0.12]]}, {"site": "H12", "mean": 0.08, "tensor": [[0.05, 0.01, -0.01], [-0.03, 0.08, 0.04], [0.02, 0.08, 0.11]]}, {"site": "Cl1", "mean": -0.65, "tensor": [[-0.61, -0.09, 0.18], [0.12, -1.15, 0.07], [0.12, 0.15, -0.19]]}, {"site": "Cl2", "mean": -0.73, "tensor": [[-0.93, -0.45, -0.05], [-0.61, -0.81, -0.04], [-0.04, 0.04, -0.45]]}, {"site": "Cl3", "mean": -0.7, "tensor": [[-0.82, -0.12, 0.01], [-0.33, -1.15, 0.09], [0.02, 0.07, -0.13]]}, {"site": "Cl4", "mean": -0.69, "tensor": [[-0.42, 0.22, -0.05], [0.34, -1.18, 0.15], [-0.05, 0.08, -0.45]]}, {"site": "Cl5", "mean": -0.64, "tensor": [[-0.64, -0.08, -0.13], [0.02, -1.11, 0.16], [-0.11, 0.13, -0.16]]}, {"site": "Cl6", "mean": -0.72, "tensor": [[-0.89, -0.4, 0.2], [-0.56, -0.68, 0.12], [0.21, 0.04, -0.57]]}], "infrared_active_frequencies_cm-1": [18, 22, 37, 44, 46, 61, 81, 91, 106, 106, 109, 115, 132, 135, 140, 144, 149, 162, 177, 179, 193, 199, 201, 211, 274, 277, 281, 308, 312, 318, 351, 354, 362, 430, 436, 437, 500, 503, 506, 744, 752, 759, 813, 819, 824, 976, 982, 987, 1035, 1038, 1039, 1042, 1047, 1059, 1208, 1210, 1218, 1252, 1254, 1257, 1440, 1444, 1455, 1517, 1522, 1523, 3105, 3113, 3117, 3118, 3127, 3130, 3198, 3209, 3209, 3221, 3230, 3231], "permittivity_that_each_adds": [0.0, 0.0, 0.0, 0.0, 0.0, 0.0, 0.01, 0.01, 0.01, 0.02, 0.0, 0.02, 0.03, 0.04, 0.0, 0.0, 0.02, 0.0, 0.0, 0.0, 0.0, 0.01, 0.01, 0.0, 0.0, 0.02, 0.03, 0.03, 0.03, 0.0, 0.02, 0.02, 0.01, 0.02, 0.0, 0.01, 0.0, 0.0, 0.0, 0.0, 0.0, 0.0, 0.0, 0.0, 0.0, 0.0, 0.0, 0.0, 0.0, 0.0, 0.0, 0.0, 0.0, 0.0, 0.0, 0.0, 0.0, 0.0, 0.0, 0.0, 0.0, 0.0, 0.0, 0.0, 0.0, 0.0, 0.0, 0.0, 0.0, 0.0, 0.0, 0.0, 0.0, 0.0, 0.0, 0.0, 0.0, 0.0], "other_optical_frequencies_cm-1": [15, 20, 32, 40, 46, 48, 56, 68, 71, 98, 109, 110, 113, 118, 128, 130, 137, 139, 147, 155, 164, 177, 180, 187, 203, 206, 211, 274, 281, 282, 308, 313, 318, 351, 354, 369, 430, 434, 437, 500, 504, 505, 751, 752, 761, 815, 818, 827, 978, 983, 986, 1037, 1042, 1042, 1049, 1059, 1060, 1210, 1218, 1220, 1253, 1255, 1259, 1439, 1444, 1451, 1515, 1519, 1531, 3105, 3113, 3115, 3117, 3126, 3130, 3198, 3209, 3210, 3221, 3230, 3231], "highest_polar_longitudinal_frequency_cm-1": 3231}, "ground_state": {"method": "r²SCAN+rVV10", "program": "dft", "energy_above_hull_meV_per_atom": 76, "magnetic_order": "none"}, "notes_on_the_results": {"notes": ["Of the 0.42 that the ions add to the mean permittivity, 0.04 comes from the vibration at 135 cm⁻¹ (kinetic energy 48% Cl and 35% C). The polar vibrations' mean frequency, weighted by what each adds and taken over inverse squares, is 182 cm⁻¹. That leaves out those under 106 cm⁻¹, which together add only 0.02.", "The lowest optical vibration's kinetic energy is 66% Pt and 25% Cl, and the highest one's 89% H and 11% C.", "The lowest frequency is too near zero to tell whether the crystal would distort, since for such a vibration a real one under 20 cm⁻¹ can't be told from an imaginary one.", "The structure's symmetry forbids piezoelectricity.", "The remaining notes are on the crystal's structure and ground state.", "Its volume ends 5% smaller than in the measured structure from which it began. The calculation leaves out thermal and zero-point expansion.", "The ground state's band edges weren't searched for again with spin–orbit coupling, so its gap with that may be too wide."]}, "run_times": {"this_property": ["r²SCAN+rVV10 finite-difference Γ-point phonons with their ground state (54 atoms, 24 k-points): 1.8 h on 16 vCPUs (AMD EPYC).", "r²SCAN DFPT permittivity and Born charges with their ground state (54 atoms, 24 k-points, 64-point k-mesh for the field's response in a reduced basis): 7.2 min on 16 vCPUs (Intel Xeon).", "Together these used 31 vCPU-hours."]}}